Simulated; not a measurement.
{"formula": "SrAg6In4", "space_group": "P-6", "property": "optical response and colour of a metal", "method": {"name": "r²SCAN", "program": "dft", "known_error": "In our tests on 21 metals, its reflectance near 633 nm missed the measured one by 4 percentage points in the median, but by 19 to 28 in copper, TiN and AuAl₂, and in an earlier test by 38 in VN."}, "notes": ["The spectrum is that of independent particles, without local fields or spin–orbit coupling. The free electrons' damping isn't calculated, but taken as 0.1 eV. The transitions between bands are smeared by 0.1 eV, and their lifetimes, which would smooth peaks and dips, are left out.", "A reflectance is a flat surface's at normal incidence, and the colour is that of its mirror reflection in daylight. They and ε are means over polarisations. The film is free-standing and has that mean ε, and the sunlight is AM1.5G. The sphere is far smaller than the wavelength, and a value for a range is a mean over photon energy. The dip is the lowest clear local minimum from 390 to 750 nm, and its place is only rough.", "r²SCAN puts the filled d bands of Ag too high, so any transitions from them begin too low, in a true metal by some tenths of an eV.", "The lowest plasmon is taken as the first energy at which ε₁ rises through zero with an ε₂ under 2, or under 5 if that zero is sharp. The strongest peak of energy loss can lie far higher. Over 8 eV ε₁ often grazes zero, so the plasmon can be many eV wide, and another zero could have counted. Its energy hasn't been tested against measurement."], "structure": {"cell": {"a": 7.768, "c": 4.665}, "sites": [["Sr", "1a", 0, 0, 0], ["Ag", "3j", 0.4882, 0.096, 0], ["Ag", "3k", 0.1404, 0.4213, 0.5], ["In", "1c", "1/3", "2/3", 0], ["In", "3k", 0.3961, 0.2668, 0.5]], "relaxed_in": "r²SCAN", "starting_structure": "a calculated one from the Alexandria database"}, "values": {"unscreened_plasma_energy_of_free_electrons_eV": 5.51, "least_unscreened_plasma_energy_over_polarisations_eV": 5.09, "polarisation_of_plasmon_and_onset": "along c", "lowest_plasmon_eV": 8.7, "interband_onset_eV": null, "reflectance_percent": {"450 nm": 64, "550 nm": 62, "633 nm": 76, "650 nm": 77}, "permittivity_at_633_nm": {"ε1": -14, "ε2": 9.8}, "dip_in_reflectance": {"wavelength_nm": 520, "reflectance_percent": 59}, "interband_ε2": {"0.5 eV": 112, "0.75 eV": 68, "1 eV": 41, "1.25 eV": 27, "1.5 eV": 16, "2 eV": 9.0, "3 eV": 8.2, "5 eV": 3.5}, "plasmonic_quality_−ε1/ε2_at_633_nm": 1.5, "colour_CIELAB": {"L*": 85, "a*": 8, "b*": 2, "C*": 8}, "sunlight_absorbed_by_an_opaque_piece_percent": 24, "daylight_through_a_10_nm_film_percent": 36, "width_of_hyperbolic_range_eV": 0.0, "absorption_of_a_small_sphere_in_water_um2_per_um3": {"400 to 700 nm": 21, "700 to 1350 nm": 2.6}, "mean_interband_ε2_from_800_to_2500_nm": 48}, "ground_state": {"method": "r²SCAN", "program": "dft", "energy_above_hull_meV_per_atom": 34, "magnetic_order": "none"}, "notes_on_the_results": {"notes": ["The free electrons' plasma energy is 5.51 eV (5.1 across c and 6.3 along c). The plasmon is given for light polarised along c, where the crystal conducts best. With the transitions between bands, the lowest plasmon lies at 8.70 eV, where that polarisation's ε₁ rises through zero and ε₂, with the free electrons' part, is 1.5.", "Up to 8 eV, the mean ε₂ of the transitions between bands has a local peak of 11 at 2.5 eV. For light polarised along c, the ε₂ of the transitions between bands is already over 1 at 0.3 eV, the lowest energy that is looked at, so no onset is given. A clear window, in which it stays under 1 just above the plasmon, is looked for only where the plasmon lies under 5 eV.", "At 633 nm, depending on the polarisation, it reflects 78% across c and 70% along c, a contrast of 8 points.", "The absorption of a small sphere of it in water has no strong, clear peak between 0.5 and 5 eV, but rises to 138 μm² per μm³ by 5 eV. The sphere's plasmon needs ε₁ near −3.5 and a small ε₂."]}, "run_times": {"this_property": ["r²SCAN single point with independent-particle optics (11 atoms, 360 k-points, 165 bands, k·p interpolation between the k-points): 2.2 min on 4 vCPUs (AMD EPYC)."]}}